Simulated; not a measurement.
{"formula": "BaMn2(P2O7)2", "space_group": "P-1", "property": "electric field gradients and quadrupole couplings", "method": {"name": "r²SCAN+U (U = 1.7 eV on Mn)", "program": "dft", "known_error": "In our tests on 74 crystals, none a known magnet or with a U, 83 quadrupole couplings lay typically 10% from the measured ones, but small ones can be far off, and in four salts with nearly degenerate d orbitals Fe's Mössbauer splittings were mostly 1.6 to 3 times too large."}, "notes": ["The gradients are for atoms at rest. Vzz is the tensor's principal value of largest size. A coupling is the size of eQVzz/h, for the isotope's tabulated quadrupole moment Q (Stone, IAEA, INDC(NDS)-0833, 2021). A site's number counts its element's sites in the structure's order.", "The gradients are those of the magnetic state, whose order, uneven filling of the orbitals or slight distortion can give a site a gradient or an asymmetry that the structure's symmetry forbids. Where it makes a site's atoms differ, the largest is given. An NQR line leaves out the hyperfine field of that order, which would split it.", "The remaining notes are on the crystal's structure and ground state.", "In our tests on oxides, the gap in r²SCAN with a U missed measured ones by 0.5 eV on average, and was about as often too wide as too narrow.", "r²SCAN+U can choose the wrong magnetic order, or give one to a crystal that really has none."], "caution": "Some of these results are doubtful; see the notes after them.", "values": {"sites": {"Ba": {"Vzz_1e21_V_per_m2": 13.8, "asymmetry": 0.22, "isotope": "137Ba", "quadrupole_coupling_size_MHz": 78.8, "highest_NQR_line_MHz": 39.7}, "Mn": {"Vzz_1e21_V_per_m2": -5.59, "asymmetry": 0.21, "Vzz_axis": "towards a neighbouring O", "isotope": "55Mn", "quadrupole_coupling_size_MHz": 44.6, "highest_NQR_line_MHz": 13.3}, "P1": {"Vzz_1e21_V_per_m2": 4.47, "asymmetry": 0.53}, "P2": {"Vzz_1e21_V_per_m2": 5.0, "asymmetry": 0.93}, "O1": {"Vzz_1e21_V_per_m2": 9.93, "asymmetry": 0.14, "isotope": "17O", "quadrupole_coupling_size_MHz": 6.15, "highest_NQR_line_MHz": 1.84}, "O2": {"Vzz_1e21_V_per_m2": 8.51, "asymmetry": 0.35, "isotope": "17O", "quadrupole_coupling_size_MHz": 5.27, "highest_NQR_line_MHz": 1.54}, "O3": {"Vzz_1e21_V_per_m2": 12.7, "asymmetry": 0.56, "isotope": "17O", "quadrupole_coupling_size_MHz": 7.88, "highest_NQR_line_MHz": 2.24}, "O4": {"Vzz_1e21_V_per_m2": 9.69, "asymmetry": 0.63, "isotope": "17O", "quadrupole_coupling_size_MHz": 6.0, "highest_NQR_line_MHz": 1.69}, "O5": {"Vzz_1e21_V_per_m2": 9.52, "asymmetry": 0.73, "isotope": "17O", "quadrupole_coupling_size_MHz": 5.89, "highest_NQR_line_MHz": 1.63}, "O6": {"Vzz_1e21_V_per_m2": 10.0, "asymmetry": 0.21, "isotope": "17O", "quadrupole_coupling_size_MHz": 6.21, "highest_NQR_line_MHz": 1.85}, "O7": {"Vzz_1e21_V_per_m2": 9.2, "asymmetry": 0.17, "isotope": "17O", "quadrupole_coupling_size_MHz": 5.69, "highest_NQR_line_MHz": 1.7}}}, "structure": {"cell": {"a": 6.038, "b": 6.101, "c": 8.196, "alpha": 96.87, "beta": 100.2, "gamma": 105.08}, "sites": [["Ba", "1a", 0, 0, 0], ["Mn", "2i", 0.3798, 0.6918, 0.2324], ["P", "2i", 0.1764, 0.4697, 0.8028], ["P", "2i", 0.4797, 0.2448, 0.3356], ["O", "2i", 0.0726, 0.6872, 0.269], ["O", "2i", 0.2028, 0.647, 0.9546], ["O", "2i", 0.2558, 0.6036, 0.6566], ["O", "2i", 0.3164, 0.3664, 0.2372], ["O", "2i", 0.3288, 0.3059, 0.836], ["O", "2i", 0.4339, 0.0157, 0.2172], ["O", "2i", 0.4532, 0.2299, 0.5105]], "relaxed_in": "r²SCAN+U (U = 1.7 eV on Mn)", "starting_structure": "a guess, made by putting other elements into another crystal's structure, and relaxing or resizing it with learned potentials"}, "ground_state": {"method": "r²SCAN+U", "program": "dft", "energy_above_hull_meV_per_atom": 0, "magnetic_order": "antiferromagnetic"}, "notes_on_the_results": {"notes": ["By Löwdin's projections, Mn's d orbitals hold 4.92 electrons, and dxy + dx²−y² − (dxz + dyz)/2 − dz² is −0.47, with z along the axis of Vzz. These counts move charge from anions to cations, so they compare only between sites with like neighbours, and to about 0.03 electron. A positive imbalance makes Vzz more positive, but uneven p orbitals, which aren't counted, often outweigh it.", "Where the asymmetry is near 1, Vzz's sign and axis say little.", "The remaining notes are on the crystal's structure and ground state.", "The electrons with a U may settle in several states, and this is the lowest that a search found in this cell."]}, "run_times": {"this_property": ["r²SCAN+U single point with electric field gradients (21 atoms, 144 k-points, spin-polarised): 69 s on 16 vCPUs (AMD EPYC).", "r²SCAN+U single point (21 atoms, 144 k-points, spin-polarised): 86 s on 16 vCPUs (AMD EPYC).", "Together these used 41 vCPU-minutes."]}}